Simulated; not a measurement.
{"formula": "C14H14Cl2HgN2O", "space_group": "P-1", "property": "refractive index and optical absorption", "method": {"name": "r²SCAN+rVV10 by independent particles, moved to HSE06's gap, without excitons, local fields, phonons or spin–orbit coupling", "program": "dft", "known_error": "In our tests on three crystals of molecules or rare-gas atoms the refractive index was 6 to 9% too high, partly because their relaxed cells are denser than the measured ones."}, "notes": ["Local fields, which are strong in a molecule or a molecular ion, would lower the index most along its bonds, and can halve the birefringence, though they hardly changed a carbonate's. If p, d or f levels of Hg form a band edge, spin–orbit coupling mixes them, which can brighten a weak or forbidden transition, though not one that parity forbids, and can shrink the spread between polarisations.", "The onsets rest on HSE06's gap, which is too narrow in such crystals, and leave out excitons, which lower a real edge and so take back much of that error, or reverse it. In our two tests, that gap lay 0.3 and 0.4 eV above the measured edge of absorption.", "Coordinates of k are in the reciprocal axes of the conventional cell.", "The remaining notes are on the crystal's structure and ground state.", "In a crystal of molecules, the gap in r²SCAN+rVV10 was typically 35 to 45% narrower than by G₀W₀ in our tests."], "structure": {"cell": {"a": 7.738, "b": 9.221, "c": 10.396, "alpha": 95.19, "beta": 95.43, "gamma": 95.19}, "sites": [["N", "2i", 0.2284, 0.3839, 0.1842], ["N", "2i", 0.2494, 0.5381, 0.9735], ["H", "2i", 0.0398, 0.222, 0.4803], ["H", "2i", 0.0723, 0.4007, 0.564], ["H", "2i", 0.156, 0.9681, 0.8134], ["H", "2i", 0.1504, 0.7991, 0.9843], ["H", "2i", 0.2494, 0.8652, 0.4765], ["H", "2i", 0.1703, 0.0013, 0.5836], ["H", "2i", 0.2541, 0.2965, 0.5492], ["H", "2i", 0.2413, 0.1068, 0.372], ["H", "2i", 0.3533, 0.3576, 0.8835], ["H", "2i", 0.349, -0.0102, 0.1771], ["H", "2i", 0.3772, 0.1321, 0.9816], ["H", "2i", 0.3608, 0.6459, 0.5631], ["H", "2i", 0.3596, 0.4775, 0.7327], ["H", "2i", 0.3949, 0.9881, 0.5845], ["Hg", "2i", 0.1781, 0.6179, 0.1898], ["C", "2i", 0.1294, 0.321, 0.502], ["C", "2i", 0.1988, 0.7663, 0.8924], ["C", "2i", 0.2019, 0.861, 0.7962], ["C", "2i", 0.2124, 0.3107, 0.2875], ["C", "2i", 0.2556, 0.6273, 0.8717], ["C", "2i", 0.2544, 0.1661, 0.2879], ["C", "2i", 0.2608, 0.8199, 0.6766], ["C", "2i", 0.2676, 0.9233, 0.5738], ["C", "2i", 0.2862, 0.3217, 0.0767], ["C", "2i", 0.2995, 0.4089, 0.9674], ["C", "2i", 0.3142, 0.1012, 0.1774], ["C", "2i", 0.3308, 0.1789, 0.0698], ["C", "2i", 0.3144, 0.5845, 0.7516], ["C", "2i", 0.3159, 0.6799, 0.6562], ["O", "2i", 0.1545, 0.3894, 0.3852], ["Cl", "2i", 0.0218, 0.2058, 0.7722], ["Cl", "2i", 0.4704, 0.7557, 0.2834]], "relaxed_in": "r²SCAN+rVV10", "starting_structure": "a measured one from the Crystallography Open Database"}, "values": {"refractive_index_at_long_wavelengths": 1.9, "electronic_permittivity": 3.65, "refractive_index_at_589_nm": 2.03, "refractive_index_at_589_nm_by_polarisation": {"at 30° from a": 1.65, "at 45° from c": 1.96, "at 36° from b": 2.49}, "birefringence_at_long_wavelengths": 0.562, "birefringence_at_589_nm": 0.844, "abbe_number": 5.7, "onset_of_direct_absorption_at_1_per_μm_eV": 2.84, "onset_above_band_gap_eV": 0.06, "onset_of_direct_absorption_at_10_per_μm_eV": 2.93, "direct_absorption_at_589_nm_per_μm": 0, "efficiency_of_an_ideal_solar_cell_0.5_μm_thick_by_direct_absorption_percent": 6.2}, "ground_state": {"method": "r²SCAN+rVV10", "program": "dft", "energy_above_hull_meV_per_atom": 236, "magnetic_order": "none"}, "notes_on_the_results": {"notes": ["Every transition is moved up by 0.65 eV, which makes the least direct gap 2.84 eV, as in HSE06. The band gap in HSE06 is 2.79 eV, and without phonons nothing is absorbed between the two.", "The transition across r²SCAN+rVV10's least direct gap, at a point near k = (0.03, 0.21, 0.25), is weak: its Kane energy 2|p|²/m is 0.24 eV, as a mean over polarisations. The first transition at that point whose mean Kane energy is 1 eV or more lies 0.09 eV higher. But absorption is strong just above that gap, so the transition across the least direct gap doesn't describe the edge.", "Some polarisation reaches 1 per μm at 2.84 eV, and at 3.66 eV all of them do, a spread of 0.81 eV. The first polarisation lies at 40° from b and the last at 21° from a, 74° apart.", "Up to 10 eV, the mean ε₂, smoothed by 0.1 eV, has 5 peaks, of which the lowest in energy and the most prominent are 5.3 at 3.2 eV, 2.5 at 5.4 eV, 2.8 at 6.0 eV and 3.3 at 6.7 eV.", "The mean indices, the absorption, its onsets and the efficiency are from n and k averaged over the three principal polarisations, whose permittivities are the eigenvalues of the complex tensor. The electronic permittivity is the mean of those eigenvalues in the static limit, and so needn't be the mean index squared.", "Sunlight (AM1.5G) offers 3.2 mA/cm² above the band gap of 2.79 eV, of which a film 500 nm thick on a mirror, with no reflection at its front, absorbs 2.7 by direct transitions. With only the radiative loss of a perfect absorber with that gap, a film's efficiency would be 6.2%.", "The remaining notes are on the crystal's structure and ground state.", "Its volume ends 7% smaller than in the measured structure from which it began. The calculation leaves out thermal and zero-point expansion."]}, "run_times": {"this_property": ["HSE06 single point with band energies (68 atoms, 12 k-points, bands at 7 k-points): 76 s on 32 vCPUs (Intel Xeon).", "r²SCAN+rVV10 single point with independent-particle optics (68 atoms, 24 k-points, 12-point k-mesh for the optics, 292 bands, k·p interpolation between the k-points): 2.4 min on 16 vCPUs (Intel Xeon).", "r²SCAN+rVV10 single point with independent-particle optics (68 atoms, 24 k-points, 1 k-point for the optics, 90 empty bands): 54 s on 16 vCPUs (Intel Xeon).", "Together these used 94 vCPU-minutes."]}}